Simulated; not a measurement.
{"formula": "BaSrGeS4", "space_group": "P2_1/m", "property": "electronic permittivity and Born charges", "method": {"name": "HSE06 perturbation theory, with the ions held, on the structure from r²SCAN+rVV10", "program": "dft", "known_error": "In our tests of HSE06 on 19 crystals without moments, the electronic permittivity was typically 2% from the measured one, and at worst 35% too low."}, "notes": ["The indices and the reflectance, at normal incidence, hold well below the gap and above the vibrations, and the polarisability is by Clausius and Mossotti's relation. A single permittivity is a mean over directions, and the single index and the reflectance follow from the mean electronic permittivity. The principal indices are listed lowest first, and the birefringence is their spread.", "Tensors have x along a and y in the plane of a and b, and a Born tensor is that of the atom at its site's listed position, with a row for each direction of the field. An element's sites are numbered in the structure's order.", "The remaining notes are on the crystal's structure and ground state.", "The gap in r²SCAN+rVV10 is typically 20 to 30% too narrow, by our tests."], "caution": "Some of these results are doubtful; see the notes after them.", "structure": {"cell": {"a": 6.724, "b": 6.733, "c": 8.546, "beta": 108.42}, "sites": [["Ba", "2e", 0.2244, 0.25, 0.4287], ["Sr", "2e", 0.2756, 0.25, 0.9479], ["Ge", "2e", 0.7166, 0.25, 0.8045], ["S", "2e", 0.898, 0.25, 0.0686], ["S", "2e", 0.9101, 0.25, 0.6371], ["S", "4f", 0.4998, 0.0051, 0.2503]], "relaxed_in": "r²SCAN+rVV10", "starting_structure": "a calculated one from the Alexandria database"}, "values": {"electronic_permittivity": 4.51, "refractive_index": 2.12, "principal_refractive_indices": [2.108, 2.126, 2.136], "birefringence": 0.029, "reflectance_below_the_gap": 0.129, "electronic_polarisability_Å3_per_formula_unit": 23.6, "electronic_permittivity_tensor": [[4.46, 0, -0.05], [0, 4.52, 0], [-0.05, 0, 4.54]], "born_charges_e": [{"site": "Ba", "mean": 2.86, "tensor": [[2.55, 0, 0.13], [0, 2.63, 0], [-0.11, 0, 3.4]]}, {"site": "Sr", "mean": 2.4, "tensor": [[2.71, 0, -0.29], [0, 2.37, 0], [-0.03, 0, 2.13]]}, {"site": "Ge", "mean": 2.53, "tensor": [[2.54, 0, -0.05], [0, 2.39, 0], [0, 0, 2.66]]}, {"site": "S1", "mean": -1.99, "tensor": [[-1.76, 0, -0.39], [0, -1.55, 0], [-0.52, 0, -2.65]]}, {"site": "S2", "mean": -2.07, "tensor": [[-2.52, 0, 0.63], [0, -1.65, 0], [0.71, 0, -2.05]]}, {"site": "S3", "mean": -1.86, "tensor": [[-1.76, 0, -0.01], [-0.1, -2.09, -0.05], [-0.02, 0, -1.74]]}]}, "ground_state": {"method": "r²SCAN+rVV10", "program": "dft", "energy_above_hull_meV_per_atom": 0, "magnetic_order": "none"}, "notes_on_the_results": {"notes": ["The structure's stability wasn't tested in HSE06. In r²SCAN+rVV10 a vibration at Γ is imaginary, at 29i cm⁻¹."]}, "run_times": {"this_property": ["HSE06 single point (14 atoms, 18 k-points): 16 s on 16 vCPUs (AMD EPYC).", "HSE06 DFPT permittivity and Born charges with their ground state (14 atoms, 18 k-points, further k-points of its own for the field's response): 3.0 min on 32 vCPUs (AMD EPYC).", "Together these used 99 vCPU-minutes."]}}